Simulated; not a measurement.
{"formula": "K3Y2US6", "space_group": "C2/m", "property": "refractive index and optical absorption", "method": {"name": "r²SCAN+rVV10 by independent particles, moved to HSE06's gap, without excitons, local fields, phonons or spin–orbit coupling", "program": "dft", "known_error": "In our test on PbTe, whose gap spin–orbit coupling nearly closes, this method falsely made it a solar cell of 28% efficiency."}, "notes": ["Spin–orbit coupling, which is left out, splits a partly filled f shell, and may change the gap and this spectrum markedly.", "The onsets share the error of HSE06's gap. We have no test on such magnets, and in our tests on four magnetic dioxides of actinides HSE06 missed the measured gap by 0.3 eV on average.", "Coordinates of k are in the reciprocal axes of the conventional cell.", "The remaining notes are on the crystal's structure and ground state.", "A partly filled 5f shell has several states in r²SCAN, and a calculation can end in one that is up to 0.1 eV per atom above the lowest, with another gap and another ranking of the magnetic orders.", "The ground state's moments on uranium are the spins alone, without the orbital moments that spin–orbit coupling brings. The real moments on uranium, and their order, may be quite different, or they may vanish.", "r²SCAN puts the filled 5f levels of uranium too high and the empty ones too low, so the real gap may be much wider than r²SCAN's.", "With spin–orbit coupling a gap in r²SCAN+rVV10 is usually too narrow, so it needn't be nearer the real one than the gap without.", "r²SCAN+rVV10 can choose the wrong magnetic order, or give one to a crystal that really has none."], "caution": "Some of these results are doubtful; see the notes after them.", "structure": {"cell": {"a": 7.049, "b": 12.209, "c": 7.646, "beta": 107.9}, "sites": [["K", "2a", 0, 0, 0], ["K", "4g", 0, 0.3339, 0], ["Y", "4h", 0, 0.1667, 0.5], ["U", "2d", 0, 0.5, 0.5], ["S", "4i", 0.2288, 0, 0.7061], ["S", "8j", 0.2387, 0.33, 0.7062]], "relaxed_in": "r²SCAN+rVV10", "starting_structure": "a calculated one from the Alexandria database"}, "values": {"refractive_index_at_long_wavelengths": 2.4, "electronic_permittivity": 5.79, "refractive_index_at_589_nm": 2.0, "refractive_index_at_589_nm_by_polarisation": {"along b": 1.96, "along a": 1.96, "perpendicular to the ab plane": 2.09}, "birefringence_at_long_wavelengths": 0.364, "birefringence_at_589_nm": 0.131, "abbe_number": null, "onset_of_direct_absorption_at_1_per_μm_eV": 1.04, "onset_above_band_gap_eV": 0.05, "onset_of_direct_absorption_at_10_per_μm_eV": 1.52, "direct_absorption_at_589_nm_per_μm": 2.6, "efficiency_of_an_ideal_solar_cell_0.5_μm_thick_by_direct_absorption_percent": 28.1}, "ground_state": {"method": "r²SCAN+rVV10", "program": "dft", "energy_above_hull_meV_per_atom": 7, "magnetic_order": "ferromagnetic", "kind_of_order_is_decided_in_this_method": false}, "notes_on_the_results": {"notes": ["Spin–orbit coupling takes much of r²SCAN+rVV10's gap, so this spectrum, which lacks it, may be far from the real one.", "Every transition is moved up by 0.84 eV, which makes the least direct gap 1.04 eV, as in HSE06. The band gap in HSE06 is 0.99 eV, and without phonons nothing is absorbed between the two.", "The transition across r²SCAN+rVV10's least direct gap, at the zone-boundary point k = (0, 1, 0), is weak: its Kane energy 2|p|²/m is 0.14 eV, as a mean over polarisations. That is summed over the 2 transitions within about 0.03 eV of the lowest. The first transition at that point whose mean Kane energy is 1 eV or more lies 3.04 eV higher.", "The polarisations' onsets lie close together: their spread, from where one reaches 1 per μm to where all do, is 0.03 eV.", "Up to 8 eV, the mean ε₂, smoothed by 0.1 eV, has peaks of 3.7 at 1.2 eV, 0.82 at 2.3 eV, 5.6 at 4.9 eV and 7.0 at 7.7 eV.", "Light of 589 nm lies above the direct gap, so the index there is the real part of a complex one, which we haven't tested and which can change fast with the wavelength. The mean index rises by 0.1979 from 656 to 486 nm, for an Abbe number of 5.1, which doesn't count, since the crystal absorbs at or near those wavelengths.", "The mean indices, the absorption, its onsets and the efficiency are from n and k averaged over the three principal polarisations, whose permittivities are the eigenvalues of the complex tensor. The electronic permittivity is the mean of those eigenvalues in the static limit, and so needn't be the mean index squared. At 589 nm the three polarisations have indices of 1.96, 1.96 and 2.09, and coefficients 4πk/λ of 3.1, 3.2 and 1.4 per μm. Where the polarisations differ much, a real film or powder can be far from their mean, depending on its grains' size and orientation.", "Sunlight (AM1.5G) offers 49.0 mA/cm² above the band gap of 0.99 eV, of which a film 500 nm thick on a mirror, with no reflection at its front, absorbs 44.0 by direct transitions. With only the radiative loss of a perfect absorber with that gap, a film's efficiency would be 28.1%. That is as uncertain as the absorption near the edge.", "The shift exceeds the gap that it corrects, so the strength of the absorption near the edge is uncertain. Where that absorption is strong, the index is uncertain too, even at long wavelengths. In a magnet one shift for all transitions is crude, and those within an ion's own shell, which colour many such crystals, are missing. With uranium, spin–orbit coupling could lower the edge by anything from almost nothing to about 1.2 eV, and no value from this spectrum is corrected for that. If p, d or f levels of uranium form a band edge, spin–orbit coupling mixes them, which can brighten a weak or forbidden transition, though not one that parity forbids. r²SCAN+rVV10 misplaces the f levels of uranium, so the transitions from or to them are unreliable.", "The remaining notes are on the crystal's structure and ground state.", "The magnetic order is undecided, since the lowest states are too close to rank with confidence. The spins lie 7.0 Å or more apart and hardly couple, so they would be paramagnetic at all but the lowest temperatures.", "The gap depends on the order: in r²SCAN+rVV10 and on the same k-points, another state, with opposed spins and no net moment, has a gap that is 0.07 eV wider."]}, "run_times": {"this_property": ["HSE06 single point with band energies, 2 runs (12 atoms, 3×3×3 k-mesh, bands at 8 k-points, spin-polarised): 4.4 to 4.9 min each on 16 vCPUs (Intel Xeon).", "PBEsol+U single point, 2 runs (12 atoms, 8 k-points, spin-polarised): 16 to 53 s each on 4 vCPUs (Intel Xeon).", "PBEsol+U search for the lowest filling of the orbitals (12 atoms, 8 k-points, spin-polarised, light settings): 2.8 min on 4 vCPUs (Intel Xeon).", "r²SCAN+rVV10 single point with independent-particle optics, 2 runs (12 atoms, 192 k-points, spin-polarised): 1.8 min (1 k-point for the optics, 38 empty bands) and 11 min (79 empty bands, k·p interpolation between the k-points) on 16 vCPUs (Intel Xeon).", "Together these used 6.3 vCPU-hours."]}}